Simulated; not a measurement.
{"formula": "Zr2TiPt4Sb4", "space_group": "I-42m", "property": "piezoelectric response", "method": {"name": "r²SCAN, from the Berry phases and stresses of strained cells, the Born charges and the vibrations at Γ, at 0 K", "program": "dft", "known_error": "In our tests of r²SCAN on three crystals like wurtzite, d₃₃ was 2 to 20% from the measured one, and a soft crystal's coefficients, or those whose electrons' and atoms' parts largely cancel, can be much further off."}, "notes": ["The coefficients are the independent ones of one domain, in Voigt's notation, with x along a and y in the plane of a and b. e is for a held strain, and d for a free crystal. Both change sign in the inverted crystal.", "The values leave out spin–orbit coupling."], "caution": "Some of these results are doubtful; see the notes after them.", "values": {"largest_longitudinal_e_C_per_m2": 0.08, "largest_longitudinal_d_pC_per_N": 0.7, "largest_shear_d_pC_per_N": 1.5, "size_of_hydrostatic_d_pC_per_N": 0.0, "largest_longitudinal_g_mV_m_per_N": 4.0, "largest_thickness_coupling_k2_percent": 0.0, "largest_shear_thickness_coupling_k2_percent": 0.1, "largest_clamped_film_e31f_C_per_m2": 0.09, "largest_harvesting_figure_GPa": 0.05, "e_C_per_m2": {"e14": -0.09, "e36": -0.04}, "d_pC_per_N": {"d14": -1.5, "d36": -0.7}, "elastic_constants_GPa": {"C11": 183, "C12": 99.5, "C13": 97.3, "C33": 188, "C44": 58.1, "C66": 65.3}}, "structure": {"cell": {"a": 6.315, "c": 12.45}, "sites": [["Zr", "4d", 0, 0.5, 0.25], ["Ti", "2a", 0, 0, 0], ["Pt", "8i", 0.2294, 0.2294, 0.127], ["Sb", "4c", 0, 0.5, 0], ["Sb", "4e", 0, 0, 0.2682]], "relaxed_in": "r²SCAN", "starting_structure": "a calculated one from the Open Quantum Materials Database"}, "ground_state": {"method": "r²SCAN", "program": "dft", "energy_above_hull_meV_per_atom": 4, "magnetic_order": "none"}, "notes_on_the_results": {"notes": ["The longitudinal e is largest in size along (x, y, z) = (0.58, 0.58, 0.58), at −0.08 C/m². Of that, −0.08 comes from the electrons with the atoms held, and 0.00 from the atoms' shifts.", "A plate's most nearly longitudinal thickness vibration has a coupling k² of under 0.1%, however the plate is cut. A shear thickness vibration's k² is up to 0.1%, with the normal along the lattice's [110]. Its motion is along (x, y, z) = (0.00, 0.00, 1.00), with an e of 0.09 C/m² in size and a stiffness at zero field of 58.1 GPa. The static permittivity along that normal is 19.9.", "In a film that its substrate holds in the plane, the transverse coefficient e₃₁,f, which is the charge on its faces for a stretch in the plane, is up to 0.09 C/m² in size, with the film's normal along (x, y, z) = (0.58, 0.58, 0.56). With that normal, e₃₁,f is +0.09 C/m² for a stretch along (x, y, z) = (−0.40, −0.40, 0.83), against +0.06 for one across that. Of the +0.09, +0.08 comes from the electrons with the atoms held, and +0.01 from the atoms' shifts. The harvesting figure e₃₁,f²/ε is up to 0.05 GPa, with the normal along (x, y, z) = (0.58, 0.58, 0.57), where the film's relative permittivity is 19.7.", "In size, the largest longitudinal d is 0.7 pC/N, along (x, y, z) = (0.58, 0.58, 0.58). The largest voltage coefficient g of a plate with electrodes on its faces, which is d over the free crystal's permittivity, both along its normal, is 4.0 mV m/N, along (x, y, z) = (0.58, 0.58, 0.58). The largest shear coefficient of any cut is 1.5 pC/N in size, with the field along a, and the shear in the plane normal to the field. The crystal isn't polar, so an equal pressure on all sides gives no polarisation.", "No total e here reaches 0.1 C/m², and two programs' values can differ by 0.02 C/m², so e and the figures that follow from it are rough.", "The remaining notes are on the crystal's structure and ground state.", "Without spin–orbit coupling, a narrow gap in r²SCAN of a compound of Sb, Te, Hg or Tl can be too wide as well as too narrow."]}, "run_times": {"this_property": ["r²SCAN DFPT Γ-point phonons, permittivity and Born charges with their ground state (11 atoms, 5×5×5 k-mesh, further k-points of its own for the field's response): 70 s on 16 vCPUs (AMD EPYC).", "r²SCAN single point with Berry-phase polarisation, 4 runs (11 atoms, 6×6×6 k-mesh): 29 to 57 s each on 4 vCPUs (AMD EPYC), summing to 2.8 min.", "r²SCAN single point with Berry-phase polarisation (11 atoms, 6×6×6 k-mesh): 20 s on 16 vCPUs (AMD EPYC).", "Together these used 35 vCPU-minutes."]}}